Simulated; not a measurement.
{"formula": "CuMnVO4", "space_group": "Cmcm", "property": "electric field gradients and quadrupole couplings", "method": {"name": "r²SCAN+U (U = 1.7 eV on Mn and 1 eV on V)", "program": "dft", "known_error": "In our tests on 74 crystals, none a known magnet or with a U, 83 quadrupole couplings lay typically 10% from the measured ones, but small ones can be far off, and in four salts with nearly degenerate d orbitals Fe's Mössbauer splittings were mostly 1.6 to 3 times too large."}, "notes": ["The gradients are for atoms at rest. Vzz is the tensor's principal value of largest size. A coupling is the size of eQVzz/h, for the isotope's tabulated quadrupole moment Q (Stone, IAEA, INDC(NDS)-0833, 2021). A site's number counts its element's sites in the structure's order.", "The gradients are those of the magnetic state, whose order, uneven filling of the orbitals or slight distortion can give a site a gradient or an asymmetry that the structure's symmetry forbids. Where it makes a site's atoms differ, the largest is given. An NQR line leaves out the hyperfine field of that order, which would split it.", "The remaining notes are on the crystal's structure and ground state.", "r²SCAN binds monovalent Cu in oxides too weakly against divalent Cu and the metal, by about 0.1 eV for each Cu atom in our test against measurement. So it makes Cu₂O unstable against CuO and Cu, though the real one is stable.", "In our tests on oxides of divalent Mn or Ni, the gap in r²SCAN with a U was mostly too narrow, by up to 1.8 eV.", "r²SCAN+U can choose the wrong magnetic order, or give one to a crystal that really has none."], "caution": "Some of these results are doubtful; see the notes after them.", "values": {"sites": {"Cu": {"Vzz_1e21_V_per_m2": -6.46, "asymmetry": 0.77, "Vzz_axis": "along c", "isotope": "63Cu", "quadrupole_coupling_size_MHz": 34.4, "highest_NQR_line_MHz": 18.8}, "Mn": {"Vzz_1e21_V_per_m2": -0.57, "asymmetry": 0.04, "isotope": "55Mn", "quadrupole_coupling_size_MHz": 4.53, "highest_NQR_line_MHz": 1.36}, "V": {"Vzz_1e21_V_per_m2": 0.42, "asymmetry": 0.91, "isotope": "51V", "quadrupole_coupling_size_MHz": 0.524, "highest_NQR_line_MHz": 0.102}, "O1": {"Vzz_1e21_V_per_m2": -3.52, "asymmetry": 0.57, "isotope": "17O", "quadrupole_coupling_size_MHz": 2.18, "highest_NQR_line_MHz": 0.618}, "O2": {"Vzz_1e21_V_per_m2": 2.14, "asymmetry": 0.6, "isotope": "17O", "quadrupole_coupling_size_MHz": 1.32, "highest_NQR_line_MHz": 0.374}}}, "structure": {"cell": {"a": 5.823, "b": 8.725, "c": 6.372}, "sites": [["Cu", "4c", 0, 0.3203, 0.25], ["Mn", "4a", 0, 0, 0], ["V", "4c", 0, 0.6394, 0.25], ["O", "8f", 0, 0.247, 0.5316], ["O", "8g", 0.2447, 0.5204, 0.25]], "relaxed_in": "r²SCAN+U (U = 1.7 eV on Mn and 1 eV on V)", "starting_structure": "a measured one from the Crystallography Open Database"}, "ground_state": {"method": "r²SCAN+U", "program": "dft", "energy_above_hull_meV_per_atom": 25, "magnetic_order": "antiferromagnetic"}, "notes_on_the_results": {"notes": ["By Löwdin's projections, Cu's d orbitals hold 9.71 electrons, and dxy + dx²−y² − (dxz + dyz)/2 − dz² is +0.12, with z along the axis of Vzz. These counts move charge from anions to cations, so they compare only between sites with like neighbours, and to about 0.03 electron. A positive imbalance makes Vzz more positive, but uneven p orbitals, which aren't counted, often outweigh it.", "Where the asymmetry is near 1, Vzz's sign and axis say little."]}, "run_times": {"this_property": ["r²SCAN+U single point with electric field gradients (28 atoms, 120 k-points, spin-polarised): 35 s on 16 vCPUs (Intel Xeon).", "r²SCAN+U single point (28 atoms, 120 k-points, spin-polarised): 42 s on 16 vCPUs (AMD EPYC).", "Together these used 21 vCPU-minutes."]}}